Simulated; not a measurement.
{"formula": "Ga4SbAs3", "space_group": "P-43m", "property": "a calculation that gave no result", "of": {"calculation": "a search for hops in a learned potential", "settings": {"ion": "As", "by": "vacancy"}}, "method": {"name": "a search for hops in a learned potential, for the crystal as relaxed in r²SCAN+rVV10", "program": "UPET 0.3.1, and the DFT code"}, "notes": ["The remaining notes are on the crystal's structure and ground state.", "The ground state's two gaps alone don't show whether spin–orbit coupling has inverted the bands.", "With spin–orbit coupling a gap in r²SCAN+rVV10 is usually too narrow, unless the bands are inverted, so it needn't be nearer the real one than the gap without."], "caution": "The crystal's structure or ground state is in some doubt; see the notes after the results.", "structure": {"cell": {"a": 5.764}, "sites": [["Ga", "4e", 0.2584, 0.2584, 0.2584], ["Sb", "1a", 0, 0, 0], ["As", "3c", 0, 0.5, 0.5]], "relaxed_in": "r²SCAN+rVV10", "starting_structure": "an ordered model of a disordered alloy, made by putting other elements into a structure from the Materials Project or the Crystallography Open Database and relaxing it with the learned potential PET-OMat"}, "ground_state": {"method": "r²SCAN+rVV10", "program": "dft", "energy_above_hull_meV_per_atom": 29, "magnetic_order": "none"}, "notes_on_the_results": {"notes": ["No barrier is given for As by vacancies, since the search in the learned potential failed to reach the saddle of a hop that may decide the barrier, and a second search, in PET-OMat, gave no sound path either. So DFT had no sound path to calculate. The search ran in the learned potential PET-MAD, in a supercell of 64 atoms that repeats every 11.5 Å, with the crystal's lattice held. The vacancy and its saddles were then relaxed again in a cell of 256 atoms (20.0 Å), whose energies are given. The potential has no notion of charge. Energies are counted from the vacancy's lowest form. The lowest hop is one of 5.76 Å along ⟨100⟩, with its saddle at 4.09 eV. Of 3 candidate hops, 1 was followed to a saddle. As the potential relaxes them, without DFT, the hops that it followed to a saddle cross the crystal along ⟨100⟩ at 4.09 eV, which is at best an upper limit. That figure doesn't count as a value. Halfway along, and roughly relaxed by the potential in the smaller cell, one hop whose saddle wasn't reached lies at 2.06 eV. The search broke down there, so that is no result. Its band had its highest image at 2.27 eV when given up, which is no result either. The search was then repeated with PET-OMat as the potential. As the potential relaxes them, without DFT, the hops that it followed to a saddle cross the crystal along ⟨100⟩ at 3.57 eV, which is at best an upper limit. That figure doesn't count as a value. Halfway along, and roughly relaxed by the potential in the smaller cell, one hop whose saddle wasn't reached lies at 1.69 eV. The search broke down there, so that is no result. Its band had its highest image at 2.17 eV when given up, which is no result either. Every barrier, place, length and energy here, but the perfect crystal's, comes from structures that the learned potential relaxed and DFT didn't. Fixed settings of the search for hops, unless a run says otherwise: BFGS relaxes the defect's forms to 0.015 eV/Å or for 150 steps, whichever comes first. A band starts with 5 to 9 images between its ends, and has springs of 1 eV/Å² and the improved tangent. FIRE moves it to 0.3 eV/Å or for 25 steps, and then, with its top image climbing and looser limits for the others, to 0.04 eV/Å or for 80 steps. A band that passes a resting place is split there. A top image that hasn't settled is then moved on its own, by BFGS. A hop is given up if its ends relax to other places, if over 0.12 eV/Å is left on its top image, or if an atom jumps over 2.2 Å between images. In a larger cell BFGS relaxes each form and saddle to 0.01 eV/Å or for 110 steps, with a saddle kept from moving along its band. Any band still running 120 minutes into the search is stopped, and so is any relaxation at 180 minutes. Within one search, any second potential only recalculates the energies, with no atom moved, and its figures aren't given here.", "The remaining notes are on the crystal's structure and ground state.", "In r²SCAN+rVV10, a gap as narrow as this crystal's is often half the real one, or less."]}, "run_times": {"this_calculation": ["The learned potential PET-MAD, relaxations and nudged elastic bands for a vacancy's hops (63 atoms, at least 1 path, minima and saddles relaxed again with 255 atoms): 8.8 min on 16 vCPUs (Intel Xeon).", "The learned potential PET-OMat, relaxations and nudged elastic bands for a vacancy's hops (63 atoms, at least 1 path, minima and saddles relaxed again with 255 atoms): 8.2 min on 16 vCPUs (AMD EPYC).", "Together these used 4.5 vCPU-hours."]}}